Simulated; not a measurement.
{"formula": "Sc2Pd9Au", "space_group": "P4/mmm", "property": "optical response and colour of a metal", "method": {"name": "r²SCAN", "program": "dft", "known_error": "In our tests on 21 metals, its reflectance near 633 nm missed the measured one by 4 percentage points in the median, but by 19 to 28 in copper, TiN and AuAl₂, and in an earlier test by 38 in VN."}, "notes": ["The spectrum is that of independent particles, without local fields or spin–orbit coupling. The free electrons' damping isn't calculated, but taken as 0.1 eV. The transitions between bands are smeared by 0.1 eV, and their lifetimes, which would smooth peaks and dips, are left out.", "A reflectance is a flat surface's at normal incidence, and the colour is that of its mirror reflection in daylight. They and ε are means over polarisations. The film is free-standing and has that mean ε, and the sunlight is AM1.5G. The sphere is far smaller than the wavelength, and a value for a range is a mean over photon energy. The dip is the lowest clear local minimum from 390 to 750 nm, and its place is only rough.", "The lowest plasmon is taken as the first energy at which ε₁ rises through zero with an ε₂ under 2, or under 5 if that zero is sharp. The strongest peak of energy loss can lie far higher. Over 8 eV ε₁ often grazes zero, so the plasmon can be many eV wide, and another zero could have counted. Its energy hasn't been tested against measurement."], "structure": {"cell": {"a": 3.956, "c": 12.002}, "sites": [["Sc", "2g", 0, 0, 0.3316], ["Pd", "1c", 0.5, 0.5, 0], ["Pd", "2e", 0, 0.5, 0.5], ["Pd", "2h", 0.5, 0.5, 0.3354], ["Pd", "4i", 0, 0.5, 0.1693], ["Au", "1a", 0, 0, 0]], "relaxed_in": "r²SCAN", "starting_structure": "a calculated one from the Alexandria database"}, "values": {"unscreened_plasma_energy_of_free_electrons_eV": 3.68, "least_unscreened_plasma_energy_over_polarisations_eV": 2.89, "polarisation_of_plasmon_and_onset": "across c", "lowest_plasmon_eV": 8.73, "interband_onset_eV": null, "reflectance_percent": {"450 nm": 61, "550 nm": 58, "633 nm": 48, "650 nm": 47}, "permittivity_at_633_nm": {"ε1": 11, "ε2": 20}, "dip_in_reflectance": {"wavelength_nm": 660, "reflectance_percent": 46}, "interband_ε2": {"0.5 eV": 73, "0.75 eV": 43, "1 eV": 30, "1.25 eV": 27, "1.5 eV": 19, "2 eV": 22, "3 eV": 15, "5 eV": 6.6}, "colour_CIELAB": {"L*": 80, "a*": -6, "b*": -3, "C*": 7}, "sunlight_absorbed_by_an_opaque_piece_percent": 40, "daylight_through_a_10_nm_film_percent": 16, "width_of_hyperbolic_range_eV": 0.0, "absorption_of_a_small_sphere_in_water_um2_per_um3": {"400 to 700 nm": 12, "700 to 1350 nm": 6.3}, "mean_interband_ε2_from_800_to_2500_nm": 35}, "ground_state": {"method": "r²SCAN", "program": "dft", "energy_above_hull_meV_per_atom": 18, "magnetic_order": "none"}, "notes_on_the_results": {"notes": ["The free electrons' plasma energy is 3.68 eV (4.0 across c and 2.9 along c). The plasmon is given for light polarised across c, where the crystal conducts best. That polarisation's ε₁ first rises through zero at 1.59 eV, but with an ε₂ of 16 that is too damped to count as a plasmon. The lowest zero that is sharp, or has little loss, is the plasmon at 8.73 eV.", "Up to 8 eV, the mean ε₂ of the transitions between bands has a local peak of 29 at 2.3 eV. For light polarised across c, the ε₂ of the transitions between bands is already over 1 at 0.3 eV, the lowest energy that is looked at, so no onset is given. A clear window, in which it stays under 1 just above the plasmon, is looked for only where the plasmon lies under 5 eV.", "At 633 nm, depending on the polarisation, it reflects 47% across c and 50% along c, a contrast of 3 points.", "Between 0.5 and 5 eV, a small sphere of it in water absorbs with its most prominent peak at 1.72 eV, where its cross-section for each volume is 9.2 μm² per μm³ and ε is 3.1 + 16i for the polarisation that absorbs most. By 5 eV that cross-section has risen further, to 81. The sphere's plasmon needs ε₁ near −3.5 and a small ε₂.", "From 0.40 eV to 0.69 eV, ε₁ is negative for one polarisation and positive for another, and that is the widest of several such stretches. But to count as hyperbolic it has to be larger in size than ε₂ in both, and no such range is 0.05 eV wide. Within that stretch it comes nearest at 0.52 eV, where ε is −101 + 75i across c and 17 + 81i along c."]}, "run_times": {"this_property": ["r²SCAN single point with independent-particle optics (12 atoms, 324 k-points, 162-point k-mesh for the optics, 215 bands, k·p interpolation between the k-points): 3.0 min on 4 vCPUs (Intel Xeon)."]}}